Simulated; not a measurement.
{"formula": "SrZnF4", "space_group": "Cmc2_1", "property": "refractive index and optical absorption", "method": {"name": "r²SCAN by independent particles, moved to HSE06's gap, without excitons, local fields, phonons or spin–orbit coupling", "program": "dft", "known_error": "In our tests on 54 crystals with direct gaps over 1.2 eV, it missed the refractive index measured below the gap by 3% on average, while Abbe numbers were about a quarter too high, and absorption near the edge was often only half the measured."}, "notes": ["The onsets rest on HSE06's gap, which is too narrow in such halides, and leave out excitons, which lower a real edge and so take back part of that error. In our tests on five, that gap lay from 1.5 eV under the measured edge of absorption to 0.3 above it.", "The remaining notes are on the crystal's structure and ground state.", "The gap of a halide in r²SCAN is typically 25 to 35% too narrow, by our tests."], "values": {"refractive_index_at_long_wavelengths": 1.48, "electronic_permittivity": 2.19, "refractive_index_at_589_nm": 1.49, "refractive_index_at_589_nm_by_polarisation": {"along a": 1.49, "along b": 1.48, "along c": 1.49}, "birefringence_at_long_wavelengths": 0.016, "birefringence_at_589_nm": 0.016, "abbe_number": 98, "onset_of_direct_absorption_at_1_per_μm_eV": 8.33, "onset_above_band_gap_eV": 1.45, "onset_of_direct_absorption_at_10_per_μm_eV": 8.68, "direct_absorption_at_589_nm_per_μm": 0, "efficiency_of_an_ideal_solar_cell_0.5_μm_thick_by_direct_absorption_percent": 0.0}, "measured": ["Measured on SrZnF4 (I41/a): refractive index 1.455 (at 589 nm, mean index of uniaxial crystal).", "Measured on SrZnF4 (I41/a): refractive index 1.455 (at 589 nm, in the basal plane).", "Measured on SrZnF4 (I41/a): refractive index 1.446 (at 589 nm, along c).", "Measured on SrZnF4 (I41/a): refractive index 1.455 (at 589 nm)."], "structure": {"cell": {"a": 4.013, "b": 14.542, "c": 5.621}, "sites": [["Sr", "4a", 0, 0.1598, 0], ["Zn", "4a", 0, 0.415, 0.0525], ["F", "4a", 0, 0.0856, 0.5807], ["F", "4a", 0, 0.2966, 0.2541], ["F", "4a", 0, 0.3338, 0.7694], ["F", "4a", 0, 0.4624, 0.4048]], "relaxed_in": "r²SCAN", "starting_structure": "a calculated one from the Alexandria database"}, "ground_state": {"method": "r²SCAN", "program": "dft", "energy_above_hull_meV_per_atom": 15, "magnetic_order": "none"}, "notes_on_the_results": {"notes": ["Every transition is moved up by 1.72 eV, which makes the least direct gap 7.15 eV, as in HSE06. The band gap in HSE06 is 6.88 eV, and without phonons nothing is absorbed between the two.", "The transition across r²SCAN's least direct gap, at Γ, is weak: its Kane energy 2|p|²/m is 0.04 eV, as a mean over polarisations (0.00 along a, 0.00 along b and 0.11 along c). The first transition at that point whose mean Kane energy is 1 eV or more lies 1.22 eV higher.", "Direct absorption that is under 1 per μm, but can still matter in a thick piece, begins at the least direct gap of 7.15 eV.", "Some polarisation reaches 1 per μm at 8.04 eV, and at 8.41 eV all of them do, a spread of 0.37 eV. By axis, it is first reached at 8.41 eV along a, 8.20 eV along b and 8.04 eV along c."]}, "run_times": {"this_property": ["HSE06 single point with band energies (12 atoms, 36 k-points, bands at 1 k-point): 12 s on 16 vCPUs (AMD EPYC).", "r²SCAN single point with independent-particle optics (12 atoms, 135 k-points, 96 bands, k·p interpolation between the k-points): 41 s on 4 vCPUs (AMD EPYC).", "r²SCAN single point with independent-particle optics (12 atoms, 135 k-points, 1 k-point for the optics, 33 empty bands): 20 s on 4 vCPUs (AMD EPYC).", "Together these used 7.3 vCPU-minutes."]}}